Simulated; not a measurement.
{"formula": "GaSi64", "space_group": "P-43m", "property": "surface energy and work function", "of": {"face": "(1 1 1)", "terminations": ["Ga, with 16 Si at 1.58 Å beneath it as cut", "16 Si, with Si at 0.68 Å beneath it as cut"]}, "method": {"name": "r²SCAN on a slab", "program": "dft", "known_error": "In our r²SCAN tests, work functions were 0.2 eV too low on average and up to 0.7 (37 faces of 16 crystals), and five elements' mean surface energies within 21% of measurement; compounds' are untested."}, "notes": ["The surface stress is rough: in our test on one face of a metal, it went from 0.8 to 1.9 N/m with the mesh and the thickness.", "The cut breaks 7.7 Si–Si (2.35 to 2.43 Å) and 2.9 Ga–Si (2.49 to 2.78 Å) bonds per nm², for the two new faces together.", "The slab's two sides differ, so its energy and stress are their means, and any pair of numbers is in the order of the terminations.", "The slab is bare and stoichiometric. A learned potential (PET-OMat) chose its cut and starting positions, from which r²SCAN relaxed it, with its middle held. A reconstruction may have been missed, and no other thickness was tried."], "values": {"mean_surface_energy_J_per_m2": 1.46, "work_function_eV": [4.73, 5.0], "mean_tensile_surface_stress_averaged_over_directions_N_per_m": 0.7, "outer_atoms_move_out_from_slab_middle_A": [{"Ga": -0.1}, {"Si": {"least": -0.59, "greatest": 0.38}}]}, "structure": {"cell": {"a": 10.92}, "sites": [["Ga", "1a", 0, 0, 0], ["Si", "4e", 0.1314, 0.1314, 0.1314], ["Si", "4e", 0.2556, 0.2556, 0.2556], ["Si", "4e", 0.625, 0.625, 0.625], ["Si", "4e", 0.7498, 0.7498, 0.7498], ["Si", "6f", 0.2545, 0, 0], ["Si", "6g", 0.2503, 0.5, 0.5], ["Si", "12h", 0.2504, 0.5, 0], ["Si", "12i", 0.1261, 0.1261, 0.6238], ["Si", "12i", 0.3763, 0.3763, 0.1246]], "relaxed_in": "r²SCAN", "starting_structure": "a calculated one from the Open Quantum Materials Database", "slab": {"atoms": 130, "thickness_A": 12.6, "surface_cell": {"a": 15.44, "b": 15.44, "gamma": 60.0}}}, "ground_state": {"method": "r²SCAN", "program": "dft", "energy_above_hull_meV_per_atom": 48, "magnetic_order": "none"}, "notes_on_the_results": {"notes": ["Another cut of this face gives 1.48 J/m², as the mean of its two sides.", "The remaining notes are on the crystal's structure and ground state.", "The ground state's Fermi level lies about 0.2 eV above a gap of about 0.7 eV, with 1 electron between them for every 65 atoms."]}, "run_times": {"this_property": ["The learned potential PET-OMat, first guess at the structure, which DFT may not use (65 atoms): 7 s on 4 vCPUs (Intel Xeon).", "The learned potential PET-OMat, screening and relaxations of candidate slabs, 6 runs: from 9 s (at most 112 atoms) to 6.9 min (at most 200 atoms, 6 faces) on 16 vCPUs, summing to 13 min.", "r²SCAN relaxation in a fixed cell, 6 runs (cell with vacuum): from 82 s (130 atoms, 9 k-points, 8 steps) to 5.2 min (130 atoms, 12 k-points, 8 steps) on 16 vCPUs, summing to 18 min.", "r²SCAN single point, 5 runs (cell with vacuum): from 61 s (65 atoms, 25 k-points) to 4.0 min (130 atoms, 20 k-points) on 16 vCPUs (Intel Xeon), summing to 9.5 min.", "r²SCAN single point, 4 runs: from 5 s (65 atoms, 150 k-points) to 7 s (65 atoms, 180 k-points) on one H100 GPU, summing to 24 s.", "Together these used 11 vCPU-hours and 24 s of an H100.", "These runs were for 6 cuts of its faces together."]}}